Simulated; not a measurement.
{"formula": "GdMnB4", "space_group": "Pbam", "property": "orbital make-up of the electronic states", "method": {"name": "r²SCAN, with Löwdin's projections of the states", "program": "our DFT code", "known_error": "In our tests on 61 crystals, our DFT code and VASP agreed within 0.05 eV on a centre and 1 point on a share nine times in ten, but another choice of orbitals often changes a share by 10 to 60% of itself, and typically moves a centre by 0.1 eV, or by 0.3 for an early metal's d and 0.7 for a metal's p."}, "notes": ["Our DFT code projects the states on free atoms' orbitals, made orthogonal by Löwdin's method, and our own script averages over energy, so counts and shares are approximate.", "A shell's centre is the mean energy of the middle 80% of its filled states, over all its element's atoms, and its marks are the means around their 10% and 90% points. Its count includes its share of the bonds, so a formally empty shell has one too.", "r²SCAN puts Gd's filled 4f states about 3 eV too high, and its empty ones too low.", "Energies are from the Fermi level, and states are counted down to −12 eV, or −17 for Gd 5d and B 2p. A shell may have gaps between its marks, so its centre is a mean and needn't be a level. Weight in a distant band can pull a mark far out, and the centre too.", "Densities of states are of both spins, and are converged to about 5%, except beside narrow peaks and in dips. Those at the Fermi level are averaged over about 0.1 eV, so beside a steep edge they take in its tail.", "The rest of the states lies in shells that aren't named, such as most elements' outer s, or in no orbital, as between the atoms. Most metals' empty p shells aren't projected on, so their neighbours' counts and shares take in part of that weight.", "The d shell of Gd is wide enough to take in part of the neighbours' states, so its weight in the filled states and at the Fermi level can be too high.", "These states are calculated without spin–orbit coupling, which would split Gd 4f.", "The remaining notes are on the crystal's structure and ground state.", "r²SCAN can give a metal moments that are too large, or that the real one lacks, and can choose the wrong order."], "caution": "The crystal's structure or ground state is in some doubt; see the notes after the results.", "values": {"filled_shells": {"Gd 5d": {"electrons_per_atom": 2.2, "centre_eV": -4.09, "lower_mark_eV": -9.6, "upper_mark_eV": -0.9}, "Gd 4f": {"electrons_per_atom": 7.1, "centre_eV": -4.31, "lower_mark_eV": -4.5, "upper_mark_eV": -4.0}, "Mn 3d": {"electrons_per_atom": 5.6, "centre_eV": -2.61, "lower_mark_eV": -5.4, "upper_mark_eV": -0.7}, "B 2p": {"electrons_per_atom": 2.5, "centre_eV": -4.39, "lower_mark_eV": -9.2, "upper_mark_eV": -1.8}}, "states_at_the_fermi_level_per_eV_per_atom": 0.21, "mean_states_per_eV_per_atom_in_ranges_from_the_fermi_level": {"−1.5 to 0 eV": 0.29, "−0.3 to 0 eV": 0.24, "0 to 0.3 eV": 0.23, "0 to 1.5 eV": 0.33}, "shares_at_the_fermi_level_percent": {"Mn 3d": 53, "B 2p": 28, "Gd 5d": 11, "Gd 4f": 3, "the rest": 5}, "states_at_the_fermi_level_per_eV_per_atom_of_its_element": {"Gd 5d": 0.14, "Gd 4f": 0.034, "Mn 3d": 0.65, "B 2p": 0.087}}, "structure": {"cell": {"a": 5.973, "b": 11.568, "c": 3.422}, "sites": [["Gd", "4g", 0.1261, 0.1506, 0], ["Mn", "4g", 0.1313, 0.4139, 0], ["B", "4h", 0.0227, 0.6899, 0.5], ["B", "4h", 0.1121, 0.5462, 0.5], ["B", "4h", 0.1397, 0.9674, 0.5], ["B", "4h", 0.2181, 0.8157, 0.5]], "relaxed_in": "r²SCAN", "starting_structure": "a measured one from the Crystallography Open Database"}, "ground_state": {"method": "r²SCAN", "program": "our DFT code", "energy_above_hull_meV_per_atom": 0, "magnetic_order": "ferrimagnetic", "kind_of_order_is_decided_in_this_method": false}, "notes_on_the_results": {"notes": ["Within 1.5 eV of the Fermi level the density of states, per eV and atom and averaged over about 0.1 eV, is highest (0.54) at +1.35 eV. Within 1.5 eV of the Fermi level it is lowest (0.20) at +0.05 eV.", "The remaining notes are on the crystal's structure and ground state.", "The magnetic order is undecided, since the lowest states are too close to rank with confidence."]}, "run_times": {"this_property": ["Our DFT code, r²SCAN single point with density of states (24 atoms, 180 k-points, 1,254-point k-mesh for the density of states, spin-polarised): 2.1 min on 16 vCPUs (AMD EPYC)."]}}